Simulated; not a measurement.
{"formula": "Na2Cr(AsO4)(CO3)", "space_group": "P2_1/m", "property": "magnetic ground state among collinear orders", "method": {"name": "r²SCAN+U (U = 1 eV on Cr)", "program": "dft", "known_error": "On oxides and halides with a U in our tests, it told rightly whether a magnet has a net moment or is an antiferromagnet in 158 of 184, missed measured ordered moments by 0.3 μB on average, and gave an order to 10 of 11 that really have none. Its competing phases and elements may have used any of our builds. Put on one zero, their energies agreed within 0.13 meV per atom in nine of ten, but about one magnetic run in fifty ended in another state."}, "notes": ["The moments are spins alone, and a site's is that within a sphere whose radius is about 0.4 of its atom's shortest bond.", "In our tests on oxides, the gap in r²SCAN with a U missed measured ones by 0.5 eV on average, and was about as often too wide as too narrow."], "caution": "Some of these results are doubtful; see the notes after them.", "values": {"magnetic_order": "antiferromagnetic", "kind_of_order_is_decided_in_this_method": true, "net_moment_μB_per_formula_unit": 0.0, "site_moments_μB": {"Cr": [2.46, -2.46]}, "list_of_orders": [{"order": "the ground state's order (spins opposed in half of the Cr–Cr pairs at 4.90 Å, 3/4 at 5.24 Å and half at 7.28 Å)", "energy_meV_per_magnetic_atom": -2.8}, {"order": "spins opposed in all of the Cr–Cr pairs at 4.90 Å, half at 5.24 Å and all at 7.28 Å", "energy_meV_per_magnetic_atom": -2.5}, {"order": "spins opposed in all of the Cr–Cr pairs at 4.90 Å, half at 5.24 Å and none at 7.28 Å", "energy_meV_per_magnetic_atom": -2.5}, {"order": "spins opposed in half of the Cr–Cr pairs at 4.90 Å, 1/4 at 5.24 Å and half at 7.28 Å", "energy_meV_per_magnetic_atom": -1.8}, {"order": "parallel spins", "energy_meV_per_magnetic_atom": 0}]}, "structure": {"cell": {"a": 5.241, "b": 6.624, "c": 8.957, "beta": 91.69}, "sites": [["Na", "4f", 0.2326, 0.0037, 0.2763], ["Cr", "2e", 0.2112, 0.25, 0.8439], ["C", "2e", 0.2857, 0.25, 0.5786], ["As", "2e", 0.7125, 0.25, 0.0761], ["O", "2e", 0.0597, 0.25, 0.6362], ["O", "2e", 0.3242, 0.25, 0.4427], ["O", "2e", 0.3895, 0.25, 0.0462], ["O", "2e", 0.469, 0.25, 0.6816], ["O", "2e", 0.8528, 0.25, 0.9091], ["O", "4f", 0.1984, 0.5481, 0.8218]], "relaxed_in": "r²SCAN+U (U = 1 eV on Cr)", "starting_structure": "a calculated one from the Materials Project"}, "ground_state": {"method": "r²SCAN+U", "program": "dft", "energy_above_hull_meV_per_atom": 16}, "notes_on_the_results": {"notes": ["By their coarse meshes of k-points, the list's energies can be several meV off.", "Spins are opposed in half of the Cr–Cr pairs at 4.90 Å and in 3/4 at 5.24 Å. The spins form alternating (110) layers, 4.1 Å apart.", "This is the lowest state found from 11 collinear starts. The list's distances and energies, per Cr, are from rougher runs with fewer k-points, on the structure relaxed from parallel spins. With the full k-points, and relaxed only where that promised a gain, this state lies 2.8 meV per Cr below parallel spins. Relaxing this order promised next to no gain, so its structure is the one to which the parallel start relaxed. The list leaves out further states, from −1.3 up."]}}